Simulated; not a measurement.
{"formula": "Ho2NiGe6", "space_group": "Amm2", "property": "phonon-limited electrical resistivity", "method": {"name": "Harmonic phonons and their coupling to the electrons by linear response in r²SCAN, without spin–orbit coupling, and then the Boltzmann equation, whose result our own script scales to the converged plasma energy", "program": "our DFT code", "known_error": "In our tests it gave 0.35 to 1.6 times the measured resistivities of 37 compounds, and typically 0.85 times, but no crystal in those tests has 4f moments."}, "notes": ["The mesh of phonons stands for a supercell 12 Å wide. The electrons' smearing of 0.4 eV, with which the phonons were calculated, can hide a weak charge-density wave. For the sums over the Fermi surface, the phonons and their coupling were interpolated onto a much denser mesh.", "The resistivity that is given without an axis is the inverse of the conductivity's mean over directions, the mean free path is a mean too, and the plasma energy a root mean square.", "The 4f moments of Ho, which would scatter the carriers too, are left out.", "In our tests on 20 superconductors, λ in r²SCAN was typically 1.5 times the value inferred from experiment.", "The remaining notes are on the crystal's structure and ground state.", "Ho is calculated as trivalent, with its 4f electrons held in the core, so their moment and levels are left out. Its PAW file is pslibrary's, regenerated with an added f projector that was set by agreement with VASP."], "caution": "Some of these results are doubtful; see the notes after them.", "values": {"resistivity_300K_microohm_cm": 39, "resistivity_by_axis_300K_microohm_cm": {"a": 35, "b": 27, "c": 100}, "resistivity_rise_300K_percent_per_K": 0.35, "resistivity_77K_microohm_cm": 7.7, "resistivity_of_8nm_wire_along_best_of_three_axes_300K_microohm_cm": 45, "current_weighted_mean_free_path_300K_nm": 6.4, "drude_lifetime_300K_fs": 7.3, "electronic_thermal_conductivity_by_wiedemann_franz_300K_W_per_m_K": 19, "plasma_energy_eV": 4.1, "plasma_energy_by_axis_eV": {"a": 4.5, "b": 5.0, "c": 2.4}, "root_mean_square_fermi_speed_1e6_m_per_s": 0.77, "states_of_both_spins_at_fermi_level_per_eV_per_atom": 0.21, "electron_phonon_coupling_lambda": 0.49, "transport_electron_phonon_coupling": 0.61, "phonon_energy_below_which_half_of_the_transport_coupling_lies_meV": 11, "phonon_energy_below_which_half_of_the_resistivity_at_77K_lies_meV": 10}, "structure": {"cell": {"a": 4.024, "b": 3.956, "c": 21.283}, "sites": [["Ho", "2a", 0, 0, 0], ["Ho", "2a", 0, 0, 0.3345], ["Ni", "2b", 0.5, 0, 0.5572], ["Ge", "2a", 0, 0, 0.6135], ["Ge", "2a", 0, 0, 0.7295], ["Ge", "2b", 0.5, 0, 0.1141], ["Ge", "2b", 0.5, 0, 0.2307], ["Ge", "2b", 0.5, 0, 0.4501], ["Ge", "2b", 0.5, 0, 0.8768]], "relaxed_in": "r²SCAN", "starting_structure": "a calculated one from the Materials Project"}, "ground_state": {"method": "r²SCAN", "program": "our DFT code", "energy_above_hull_meV_per_atom": 20, "magnetic_order_without_4f_moments": "none"}, "notes_on_the_results": {"notes": ["In μΩ cm, the resistivity is 1207 times the transport coupling, λ_tr, over the square of the plasma energy in eV, times 0.98 for how fully 300 K excites the phonons, and times 0.93 for the rest: the current favours the states that scatter least, and the bands change within kT of the Fermi level. The rise with temperature and the value at 77 K are by Ziman's formula, which at 77 K lay 10 to 80% above the full Boltzmann equation in our tests.", "The wire is a square one along b, the best of three directions at right angles, whose walls scatter every electron diffusely. Wires in other directions may differ: in our two tests on cubic metals, they gave up to 7% more in NiAl, and about twice as much in ReO₃.", "The mean free path isn't scaled to the converged plasma energy, and its convergence with the mesh for the Fermi surface wasn't checked. With an eighth of the points on the mesh for the Fermi surface, the resistivity comes out 4% lower, and changes by up to 4% along single directions, and the wire's differs by 2%. The full mesh's density of states is within 3% of the converged one. The phonons' own mesh wasn't refined. The phonons were calculated directly at none of the wavevectors that would double the primitive cell, so an instability there could be missed."]}, "run_times": {"this_property": ["Our DFT code, r²SCAN single point, 2 runs (9 atoms): 12 s (60 k-points) and 54 s (560 k-points) on 4 vCPUs (Intel Xeon).", "Our DFT code, r²SCAN relaxation (9 atoms, 240 k-points, 2 steps): 9 s on 16 vCPUs (Intel Xeon).", "Our DFT code, r²SCAN DFPT electron–phonon coupling with its ground state, Boltzmann resistivity and Eliashberg equations (9 atoms, 243 k-points, 9-point q-mesh, 4,608-point fine k- and q-mesh): 28 min on 60 vCPUs (AMD EPYC).", "Together these used 28 vCPU-hours."]}}